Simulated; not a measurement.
{"formula": "SrCd2Sb2", "space_group": "P-3m1", "property": "Seebeck coefficient against doping and temperature", "of": {"carriers": "electrons"}, "method": {"name": "Boltzmann equation at a constant relaxation time, on HSE06's bands with spin–orbit coupling, as our own script fitted them to its levels and r²SCAN's", "program": "The DFT code and BoltzTraP2 26.3.1", "known_error": "In our tests on 16 doped crystals with gaps under 1 eV in r²SCAN, it missed 66 measured coefficients by 20 μV/K in the median, and nine in ten by under 70."}, "notes": ["BoltzTraP2 interpolated the bands from 251 k-points that symmetry leaves distinct, and misses further points near the edges by about 1 meV.", "Each mass is that of one parabolic band with as many electrons and the same conductivity or Seebeck coefficient. Those are of the electrons alone, and count the undoped crystal's own among them.", "While one sign of carrier conducts, the coefficient depends on how the relaxation time changes with energy, and not on its length. The second set of values has scattering in proportion to the density of states, which in doped crystals missed measurements by more, nearly always falling short, and sometimes had the wrong sign.", "Doping only moves the Fermi level in the static crystal's bands, which is crude at 10²¹ per cm³. Phonon drag and polarons are left out, and whether the crystal can be so doped or so heated isn't calculated.", "The remaining notes are on the crystal's structure and ground state.", "The ground state's two gaps alone don't show whether spin–orbit coupling has inverted the bands.", "With spin–orbit coupling a gap in r²SCAN+rVV10 is usually too narrow, unless the bands are inverted, so it needn't be nearer the real one than the gap without."], "caution": "Some of these results are doubtful; see the notes after them.", "values": {"net_doping_per_cm3": [1e+18, 1e+19, 1e+20, 1e+21], "seebeck_coefficient_microvolt_per_K": {"300 K": [-363, -179, -40, null], "600 K": [-399, -252, -86, null], "900 K": [-189, -282, -136, null]}, "seebeck_coefficient_with_scattering_by_density_of_states_microvolt_per_K": {"300 K": [-302, -135, -28, null], "600 K": [-349, -215, -49, null], "900 K": [-187, -237, -72, null]}, "seebeck_coefficient_by_axis_microvolt_per_K": {"a": {"300 K": [-365, -180, -39, null], "600 K": [-412, -253, -85, null], "900 K": [-248, -288, -134, null]}, "c": {"300 K": [-303, -112, -59, null], "600 K": [53, -215, -163, null], "900 K": [377, -49, -249, null]}}, "conductivity_over_relaxation_time_1e18_per_ohm_m_s": {"300 K": [0.19, 1.8, 15, null], "600 K": [0.19, 1.7, 14, null], "900 K": [0.58, 1.6, 13, null]}, "conductivity_over_relaxation_time_by_axis_1e18_per_ohm_m_s": {"a": {"300 K": [0.28, 2.7, 22, null], "600 K": [0.28, 2.5, 21, null], "900 K": [0.78, 2.4, 20, null]}, "c": {"300 K": [0.015, 0.11, 0.48, null], "600 K": [0.015, 0.076, 0.59, null], "900 K": [0.16, 0.11, 0.81, null]}}, "undoped_seebeck_coefficient_microvolt_per_K": {"300 K": -235, "600 K": -173, "900 K": -126}, "undoped_seebeck_coefficient_with_scattering_by_density_of_states_microvolt_per_K": {"300 K": 109, "600 K": -117, "900 K": -142}, "undoped_seebeck_coefficient_by_axis_microvolt_per_K": {"a": {"300 K": -314, "600 K": -256, "900 K": -200}, "c": {"300 K": 584, "600 K": 493, "900 K": 399}}, "undoped_conductivity_over_relaxation_time_1e18_per_ohm_m_s": {"300 K": 0.00053, "600 K": 0.076, "900 K": 0.53}, "undoped_conductivity_over_relaxation_time_by_axis_1e18_per_ohm_m_s": {"a": {"300 K": 0.00072, "600 K": 0.1, "900 K": 0.7}, "c": {"300 K": 0.00014, "600 K": 0.025, "900 K": 0.2}}, "undoped_carriers_of_each_sign_per_cm3": {"300 K": 1700000000000000.0, "600 K": 3e+17, "900 K": 2.3e+18}, "fermi_level_above_the_conduction_band_bottom_eV": {"300 K": [-0.04, 0.03, 0.2, null], "600 K": [-0.14, -0.02, 0.19, null], "900 K": [-0.18, -0.08, 0.17, null]}, "conductivity_mass_in_electron_masses": {"300 K": [0.15, 0.16, 0.19, null], "600 K": [0.17, 0.17, 0.2, null], "900 K": [0.18, 0.18, 0.21, null]}, "seebeck_mass_in_electron_masses": {"300 K": [0.36, 0.37, 0.29, null], "600 K": [0.35, 0.35, 0.33, null], "900 K": [0.36, 0.36, 0.38, null]}, "highest_power_factor_over_relaxation_time_1e10_W_per_m_K2_s": {"300 K": 6.8, "600 K": 24, "900 K": 46}, "doping_at_that_power_factor_per_cm3": {"300 K": 6e+20, "600 K": 6e+20, "900 K": 7e+20}, "seebeck_coefficient_at_that_power_factor_microvolt_per_K": {"300 K": -34, "600 K": -62, "900 K": -85}, "with_a_coefficient_of_at_least_100_microvolt_per_K": {"highest_power_factor_over_relaxation_time_1e10_W_per_m_K2_s": {"300 K": 6.0, "600 K": 13, "900 K": 38}, "doping_at_that_power_factor_per_cm3": {"300 K": 2e+19, "600 K": 3e+19, "900 K": 3e+20}, "seebeck_coefficient_at_that_power_factor_microvolt_per_K": {"300 K": -146, "600 K": -158, "900 K": -101}}, "gap_of_these_bands_eV": 0.4}, "structure": {"cell": {"a": 4.723, "c": 7.816}, "sites": [["Sr", "1a", 0, 0, 0], ["Cd", "2d", "1/3", "2/3", 0.3691], ["Sb", "2d", "1/3", "2/3", 0.7496]], "relaxed_in": "r²SCAN+rVV10", "starting_structure": "a measured one from the Crystallography Open Database"}, "ground_state": {"method": "r²SCAN+rVV10", "program": "dft", "energy_above_hull_meV_per_atom": 0, "magnetic_order": "none"}, "notes_on_the_results": {"notes": ["The bands are r²SCAN's, corrected by a fit to HSE06's own levels at 45 k-points. Near the edges the fit misses a point that is left out of it by about 2 meV, on average.", "The bands have a gap of 0.40 eV, against a gap of 0.17 eV in r²SCAN with spin–orbit coupling.", "Within 0.3 eV of their bottom, the conduction bands have minima at a point near k = (0, 0, 0.17) (2 valleys). Here k is in the reciprocal axes of the conventional cell. Valleys with a barrier of under 15 meV between them count as one.", "The undoped crystal's own electrons and holes change the coefficient by 10 μV/K or more up to 10¹⁸ per cm³ at 600 K and up to 10¹⁹ at 900 K, and the second set's often at heavier doping and lower temperature too. Those values hang on the gap, and on giving electrons and holes the same relaxation time.", "The undoped values hang on the gap, and the coefficient above all on the assumption that electrons and holes have the same relaxation time. At 300 K the two sets disagree even in its sign, so the bands alone don't settle it. At 300 K they hold only for a perfect crystal, since a real one's defects can outnumber so few carriers.", "A null Seebeck coefficient at one doping is where the Fermi level would lie over 0.5 eV beyond the gap, which wasn't calculated.", "The values without an axis are for grains of all orientations side by side. It can conduct under 5% as well along c as it does at best, so the coefficient there is of little use, and a few carriers of the other sign can set it.", "The highest power factor is sought among the dopings of 10¹⁷ to 10²¹ per cm³ that give the coefficient the carriers' own sign, and leave the Fermi level within 0.5 eV of the gap. At 300, 600 and 900 K it is still rising at one of those limits. At 300, 600 and 900 K its coefficient is under 100 μV/K in size, so the carriers' own conduction of heat would leave a poor thermoelectric.", "The remaining notes are on the crystal's structure and ground state.", "In r²SCAN+rVV10, a gap as narrow as this crystal's is often half the real one, or less."]}, "run_times": {"this_property": ["r²SCAN single point, 2 runs (5 atoms): 5 s (75 k-points) and 6 s (288 k-points) on 4 vCPUs (AMD EPYC).", "r²SCAN single point with band energies, 5 runs (5 atoms, 196 k-points): from 6 s (bands at 18 k-points) to 13 s (bands at 117 k-points) on 4 vCPUs (AMD EPYC), summing to 39 s.", "r²SCAN+SOC single point with band energies, 4 runs (5 atoms, 144 k-points): from 9 s (bands at 38 k-points) to 16 s (bands at 80 k-points) on 16 vCPUs (AMD EPYC), summing to 51 s.", "r²SCAN+SOC single point with band energies, 3 runs (5 atoms, 144 k-points): from 14 s (bands at 4 k-points) to 16 s (bands at 6 k-points) on 4 vCPUs (AMD EPYC), summing to 46 s.", "Gaussian-process model of a hybrid's correction to the bands, 3 runs: 1 s each on 4 vCPUs (Intel Xeon), summing to 3 s.", "HSE06+SOC single point with band energies, 2 runs (5 atoms, 36 k-points, light settings): 81 s (bands at 17 k-points) and 1.9 min (bands at 21 k-points) on 16 vCPUs (AMD EPYC).", "BoltzTraP2, band interpolation and Boltzmann transport (5 atoms, 5 bands, 251 irreducible k-points): 10 s on 4 vCPUs (Intel Xeon).", "BoltzTraP2, band interpolation and search for valleys (5 atoms, 5 bands, 251 irreducible k-points): 9 s on 4 vCPUs (Intel Xeon).", "Together these used 73 vCPU-minutes."]}}